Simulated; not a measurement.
{"formula": "SrScIrO6", "space_group": "P312", "property": "phonon spectrum", "method": {"name": "harmonic phonons by finite displacements in r²SCAN", "program": "The DFT code for the forces and phonopy 4.13 for the interpolation, with our own scripts for the force constants and sums", "known_error": "In our tests on crystals that r²SCAN makes magnetic metals, the highest optical frequency at Γ, without any longitudinal shift, was typically 4% from the measured one and at worst 19% (12 crystals), but it gave a stable ferromagnet (hcp Co) a large imaginary mode in two programs."}, "notes": ["The force constants are from frozen waves at 4 distinct wavevectors, on a superlattice that is at least 10 Å across. The softest waves were calculated again with more k-points.", "The electrons are smeared by 0.15 eV, which weakens any anomaly that comes from the Fermi surface.", "The sums over the modes are given whether or not the crystal survives to each temperature, and leave out anharmonicity, thermal expansion, the electrons' part and the spins' part.", "The k-points can move a metal's low modes far: in our tests a denser mesh raised one by half in one metal, and made a large imaginary one real in another.", "The spectrum is that of this magnetic state, and weak moments that the real metal lacks could hide an instability.", "An instability that the Fermi surface causes between the calculated wavevectors could be missed, as could a weak one to a uniform strain.", "The Debye temperature is that of a Debye spectrum with the same mean frequency, and can lie far from the usual one, which rests on the sound waves.", "The dispersion's lines are in the reciprocal axes of the conventional cell, and run from Γ up to the wave that doubles the primitive cell. A point with * is interpolated, which is least sure for the lowest branches, and can make a real mode imaginary.", "The values leave out spin–orbit coupling.", "The remaining notes are on the crystal's structure and ground state.", "Without a U, r²SCAN can turn an insulating oxide or halide with moments into a metal.", "The magnetic orders were compared without spin–orbit coupling, which is strong on Ir, and can change which is lowest.", "r²SCAN can give a metal moments that are too large, or that the real one lacks, and can choose the wrong order."], "caution": "Some of these results are doubtful; see the notes after them.", "structure": {"cell": {"a": 5.303, "c": 5.278}, "sites": [["Sr", "1a", 0, 0, 0], ["Sc", "1d", "1/3", "2/3", 0.5], ["Ir", "1f", "2/3", "1/3", 0.5], ["O", "6l", 0.3852, 0.0274, 0.7041]], "relaxed_in": "r²SCAN", "starting_structure": "a calculated one from the Alexandria database"}, "values": {"has_imaginary_modes": false, "highest_frequency_cm-1": 735, "optical_frequencies_at_gamma_cm-1": [103, 127, 127, 147, 184, 184, 238, 281, 281, 296, 296, 299, 405, 405, 450, 450, 458, 510, 510, 573, 612, 631, 631, 735], "frequencies_at_zone_boundary_cm-1": {"L": [32, 56, 88, 104, 115, 142, 144, 181, 193, 229, 238, 266, 268, 293, 335, 402, 409, 452, 468, 470, 536, 574, 596, 610, 624, 654, 666], "M": [46, 70, 91, 98, 124, 136, 137, 187, 210, 225, 228, 269, 278, 291, 331, 397, 403, 451, 460, 469, 545, 545, 574, 590, 634, 658, 702], "A": [64, 64, 76, 112, 112, 137, 150, 170, 170, 240, 281, 283, 283, 298, 298, 401, 401, 455, 455, 465, 537, 537, 557, 620, 620, 681, 702]}, "dispersion_cm-1": {"(ζ, 0, 0)": {"ζ = 0": [0, 0, 0, 103, 127, 127, 147, 184, 184, 238, 281, 281, 296, 296, 299, 405, 405, 450, 450, 458, 510, 510, 573, 612, 631, 631, 735], "ζ = 1/4*": [34, 55, 93, 101, 114, 119, 141, 189, 193, 233, 258, 273, 284, 295, 319, 402, 404, 447, 458, 462, 526, 528, 580, 603, 632, 636, 723], "ζ = 1/2": [46, 70, 91, 98, 124, 136, 137, 187, 210, 225, 228, 269, 278, 291, 331, 397, 403, 451, 460, 469, 545, 545, 574, 590, 634, 658, 702]}, "(ζ, ζ, 0)": {"ζ = 0": [0, 0, 0, 103, 127, 127, 147, 184, 184, 238, 281, 281, 296, 296, 299, 405, 405, 450, 450, 458, 510, 510, 573, 612, 631, 631, 735], "ζ = 1/3*": [62, 79, 89, 100, 108, 137, 155, 186, 215, 216, 226, 276, 277, 285, 332, 395, 398, 455, 457, 474, 547, 550, 572, 585, 635, 677, 684], "ζ = 1/2": [46, 70, 91, 98, 124, 136, 137, 187, 210, 225, 228, 269, 278, 291, 331, 397, 403, 451, 460, 469, 545, 545, 574, 590, 634, 658, 702]}, "(0, 0, ζ)": {"ζ = 0": [0, 0, 0, 103, 127, 127, 147, 184, 184, 238, 281, 281, 296, 296, 299, 405, 405, 450, 450, 458, 510, 510, 573, 612, 631, 631, 735], "ζ = 1/4*": [41, 42, 56, 117, 119, 123, 152, 172, 182, 237, 281, 283, 292, 295, 298, 402, 404, 450, 456, 462, 521, 524, 562, 625, 627, 643, 725], "ζ = 1/2": [64, 64, 76, 112, 112, 137, 150, 170, 170, 240, 281, 283, 283, 298, 298, 401, 401, 455, 455, 465, 537, 537, 557, 620, 620, 681, 702]}}, "density_of_states": {"bin_width_cm-1": 40, "percent_of_modes": [1, 7, 10, 7, 7, 6, 8, 6, 3, 2, 5, 11, 0, 6, 6, 7, 4, 3, 0]}, "mean_frequency_cm-1": 339, "mean_frequency_by_element_cm-1": {"Sr": 119, "Sc": 237, "Ir": 191, "O": 417}, "debye_temperature_of_the_mean_frequency_K": 650, "widest_gap_cm-1": 52, "branch_groups": [{"branches": 15, "range_cm-1": [0, 341], "kinetic_energy_percent": {"O": 46, "Sr": 20, "Sc": 18, "Ir": 17}}, {"branches": 2, "range_cm-1": [393, 409], "kinetic_energy_percent": {"O": 91}}, {"branches": 3, "range_cm-1": [447, 475], "kinetic_energy_percent": {"O": 93}}, {"branches": 7, "range_cm-1": [510, 735], "kinetic_energy_percent": {"O": 94}}], "zero_point_energy_meV_per_atom": 63.0, "vibrational_free_energy_meV_per_atom": {"50 K": 63, "100 K": 60, "200 K": 50, "298 K": 31, "600 K": -63, "1000 K": -242}, "vibrational_entropy_J_per_K_mol_atoms": {"50 K": 2.1, "100 K": 6.3, "200 K": 14.7, "298 K": 21.7, "600 K": 36.8, "1000 K": 49.0}, "isochoric_heat_capacity_J_per_K_mol_atoms": {"50 K": 3.9, "100 K": 8.7, "200 K": 15.6, "298 K": 19.4, "600 K": 23.2, "1000 K": 24.3}, "isochoric_specific_heat_at_298_K_J_per_g_K": 0.415, "mean_on_site_force_constant_N_per_m": {"Sr": 86, "Sc": 191, "Ir": 769, "O": 193}, "rms_displacement_along_one_axis_at_298_K_Å": {"Sr": 0.097, "Sc": 0.093, "Ir": 0.078, "O": 0.105}, "rms_displacement_along_one_axis_at_0_K_Å": {"Sr": 0.043, "Sc": 0.047, "Ir": 0.03, "O": 0.06}, "rms_displacement_by_axis_at_298_K_Å": {"Sr": {"c": 0.082, "perpendicular to c": 0.103}, "Sc": {"c": 0.111, "perpendicular to c": 0.082}, "Ir": {"c": 0.092, "perpendicular to c": 0.07}, "O": {"c": 0.112, "perpendicular to c": 0.101}}}, "ground_state": {"method": "r²SCAN", "program": "dft", "energy_above_hull_meV_per_atom": 92, "magnetic_order": "ferromagnetic"}, "notes_on_the_results": {"notes": ["The zone's boundary is listed only where a wave doubles the cell. The softest mode there has 44% of its kinetic energy on Sr, 27% on Ir and 20% on O, and moves the atoms mostly perpendicular to c. Sr moves furthest.", "It's calculated as a metal, without LO–TO splitting, so if the real crystal has a gap, the top of each band of modes may be too low.", "The forces are those of its calculated ferromagnetic order at 0 K.", "The remaining notes are on the crystal's structure and ground state.", "The Ir ions lie on a symmetry axis and, by a rough count from the net moment, may have their d level partly filled. Uniform strains that split it led to no clearly lower state, but no run started from a Jahn–Teller distortion that alternates from ion to ion. So r²SCAN could have missed a gap that needs such a distortion, or an order of the orbitals or charges."]}, "run_times": {"this_property": ["r²SCAN single point (9 atoms, 8×8×8 k-mesh, spin-polarised): 40 s on 4 vCPUs (AMD EPYC).", "r²SCAN single point, 61 runs (spin-polarised): from 16 s (9 atoms, 8×8×8 k-mesh) to 2.1 min (18 atoms, 540 k-points) on 16 vCPUs (AMD EPYC), summing to 58 min.", "phonopy, phonon spectrum and thermal properties from given force constants (9 atoms): 2 s on 4 vCPUs (AMD EPYC).", "phonopy, phonon density of states from given force constants (9 atoms): 1 s on 4 vCPUs (AMD EPYC).", "phonopy, phonon dispersion from given force constants (9 atoms): 1 s on 4 vCPUs (AMD EPYC).", "Together these used 15 vCPU-hours."]}}